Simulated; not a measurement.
{"formula": "Nb3Ru5B2", "space_group": "P4/mbm", "property": "Mössbauer parameters", "of": {"nucleus": "99Ru"}, "method": {"name": "r²SCAN", "program": "dft", "known_error": "In our tests its isomer shifts missed 11 measured ones by 0.06 mm/s on average, of a range of 1.9."}, "notes": ["The parameters are for atoms at rest. Velocities are for the γ ray of 89.4 keV. The coupling is eQVzz, for the excited level's tabulated quadrupole moment Q of +231 mb (Stone, IAEA, INDC(NDS)-0833, 2021). A site's number counts its element's sites in the structure's order.", "The isomer shift is against Ru metal, from the density at the nucleus by a straight line that is fitted to the measured shifts of 11 sites. Four of those are complex ions, which we calculated in salts of our own choice. We haven't compared this nucleus's calculated couplings with measured ones."], "structure": {"cell": {"a": 9.407, "c": 2.999}, "sites": [["Nb", "2a", 0, 0, 0], ["Nb", "4g", 0.1762, 0.6762, 0], ["Ru", "2c", 0, 0.5, 0.5], ["Ru", "8j", 0.0713, 0.2184, 0.5], ["B", "4g", 0.3786, 0.8786, 0]], "relaxed_in": "r²SCAN", "starting_structure": "a calculated one from the Materials Project"}, "values": {"sites": {"Ru1": {"isomer_shift_mm_per_s": -0.1, "quadrupole_coupling_mm_per_s": 0.51, "Vzz_1e21_V_per_m2": 6.59, "asymmetry": 0.74, "Vzz_axis": "along c"}, "Ru2": {"isomer_shift_mm_per_s": -0.11, "quadrupole_coupling_mm_per_s": -0.25, "Vzz_1e21_V_per_m2": -3.23, "asymmetry": 0.41, "Vzz_axis": "at right angles to c"}}, "mean_isomer_shift_mm_per_s": -0.11}, "ground_state": {"method": "r²SCAN", "program": "dft", "energy_above_hull_meV_per_atom": 0, "magnetic_order": "none"}, "notes_on_the_results": {"notes": ["By Löwdin's projections, Ru1's d orbitals hold 7.21 electrons, and dxy + dx²−y² − (dxz + dyz)/2 − dz² is +0.06, with z along the axis of Vzz; Ru2's d orbitals hold 7.25 electrons, and dxy + dx²−y² − (dxz + dyz)/2 − dz² is −0.12, with z along the axis of Vzz. These counts move charge from anions to cations, so they compare only between sites with like neighbours, and to about 0.03 electron. A positive imbalance makes Vzz more positive, but uneven p orbitals, which aren't counted, often outweigh it."]}, "run_times": {"this_property": ["r²SCAN single point with electric field gradients, 2 runs (20 atoms): 10 s (324 k-points) and 13 s (700 k-points) on 16 vCPUs (AMD EPYC).", "r²SCAN single point (20 atoms, 324 k-points): 17 s on 16 vCPUs (AMD EPYC).", "Together these used 11 vCPU-minutes."]}}